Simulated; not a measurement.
{"formula": "C14H21N3OS", "space_group": "P-1", "property": "relaxed structure and formation energy", "method": {"name": "r²SCAN+rVV10", "program": "dft", "known_error": "On molecular and organic crystals with hydrogen in our tests, none with a Hubbard U, it put 14 formation energies 0.1 eV per atom below their measured enthalpies, and made volumes 5% too small, on average. Its competing phases and elements may have used any of our builds. Put on one zero, their energies agreed within 0.13 meV per atom in nine of ten, but about one magnetic run in fifty ended in another state."}, "notes": ["The hull is built from a list of measured and predicted phases of these elements, in the same method. Most of those were relaxed by a learned potential and then loosely by DFT, which in a few left the potential's cell as it was.", "The formation energy leaves out zero-point energy, which matters with so much hydrogen, and in our tests those of compounds rich in N–H bonds lay 0.06 to 0.19 eV per atom below their measured enthalpies.", "The cohesive energy is relative to free atoms, and not to free molecules.", "An organic compound can lie far above the hull and still keep, since its bonds change only over high barriers.", "The groups are judged by their atoms' distances, and leave out bonds to metals.", "A label such as C1 counts that element's sites, in the structure's order.", "The formation energy is relative to graphite, H₂ molecules, O₂ molecules, N₂ molecules and orthorhombic S₈.", "Our list of phases has no other structure of this formula, so none was compared.", "In a crystal of molecules, the gap in r²SCAN+rVV10 was typically 35 to 45% narrower than by G₀W₀ in our tests."], "structure": {"cell": {"a": 5.495, "b": 10.546, "c": 12.741, "alpha": 97.91, "beta": 98.06, "gamma": 95.67}, "sites": [["C", "2i", 0.0272, 0.1848, 0.4829], ["C", "2i", 0.0869, 0.7837, 0.9602], ["C", "2i", 0.1705, 0.0174, 0.7619], ["C", "2i", 0.1859, 0.1493, 0.7966], ["C", "2i", 0.2374, 0.7853, 0.5464], ["C", "2i", 0.2555, 0.6427, 0.5125], ["C", "2i", 0.3312, 0.8239, 0.6673], ["C", "2i", 0.3458, 0.9661, 0.7047], ["C", "2i", 0.3521, 0.6045, 0.1027], ["C", "2i", 0.3766, 0.2338, 0.7744], ["C", "2i", 0.4014, 0.4663, 0.7379], ["C", "2i", 0.4049, 0.376, 0.8214], ["C", "2i", 0.4501, 0.8167, 0.285], ["C", "2i", 0.4662, 0.9484, 0.3193], ["H", "2i", 0.0446, 0.0834, 0.4575], ["H", "2i", 0.0211, 0.9533, 0.7807], ["H", "2i", 0.0339, 0.5887, 0.9072], ["H", "2i", 0.0897, 0.2067, 0.5695], ["H", "2i", 0.048, 0.1872, 0.8412], ["H", "2i", 0.1538, 0.2426, 0.4438], ["H", "2i", 0.1431, 0.5841, 0.5564], ["H", "2i", 0.2002, 0.9685, 0.0362], ["H", "2i", 0.187, 0.6129, 0.4269], ["H", "2i", 0.2085, 0.7712, 0.7118], ["H", "2i", 0.2228, 0.448, 0.6856], ["H", "2i", 0.2544, 0.3904, 0.8679], ["H", "2i", 0.2981, 0.7529, 0.302], ["H", "2i", 0.3275, 0.986, 0.3638], ["H", "2i", 0.3589, 0.8419, 0.5041], ["H", "2i", 0.4188, 0.8615, 0.0513], ["H", "2i", 0.43, 0.5671, 0.7756], ["H", "2i", 0.446, 0.6203, 0.5282], ["H", "2i", 0.4537, 0.5489, 0.3111], ["H", "2i", 0.4632, 0.3292, 0.0163], ["H", "2i", 0.485, 0.2072, 0.3147], ["O", "2i", 0.1514, 0.5714, 0.1286], ["N", "2i", 0.1628, 0.6652, 0.9404], ["N", "2i", 0.2466, 0.8774, 0.0201], ["N", "2i", 0.3707, 0.6371, 0.0037], ["S", "2i", 0.2018, 0.1936, 0.0949]], "relaxed_in": "r²SCAN+rVV10", "before_relaxation": {"source": "a measured one from the Crystallography Open Database", "space_group": "P-1", "cell": {"a": 5.535, "b": 10.621, "c": 13.143, "alpha": 97.94, "beta": 98.42, "gamma": 96.29}, "sites": [["C", "2i", 0.0176, 0.1877, 0.4822], ["C", "2i", 0.0875, 0.7846, 0.9638], ["C", "2i", 0.1752, 0.0137, 0.7607], ["C", "2i", 0.1887, 0.1447, 0.7959], ["C", "2i", 0.2445, 0.7849, 0.5482], ["C", "2i", 0.2655, 0.6436, 0.5148], ["C", "2i", 0.336, 0.8239, 0.6658], ["C", "2i", 0.3472, 0.9657, 0.7032], ["C", "2i", 0.3536, 0.6067, 0.1032], ["C", "2i", 0.3751, 0.2316, 0.7743], ["C", "2i", 0.4008, 0.4646, 0.7424], ["C", "2i", 0.4034, 0.3728, 0.8222], ["C", "2i", 0.4545, 0.8156, 0.2852], ["C", "2i", 0.4689, 0.9466, 0.3201], ["H", "2i", 0.0271, 0.0967, 0.4598], ["H", "2i", 0.0466, 0.9561, 0.7761], ["H", "2i", 0.056, 0.6019, 0.919], ["H", "2i", 0.0659, 0.2084, 0.558], ["H", "2i", 0.0697, 0.1751, 0.835], ["H", "2i", 0.129, 0.2402, 0.4485], ["H", "2i", 0.1661, 0.5909, 0.553], ["H", "2i", 0.203, 0.9524, 0.0348], ["H", "2i", 0.2057, 0.6198, 0.4399], ["H", "2i", 0.225, 0.776, 0.704], ["H", "2i", 0.2419, 0.4479, 0.6956], ["H", "2i", 0.2672, 0.3866, 0.8631], ["H", "2i", 0.3281, 0.7578, 0.3019], ["H", "2i", 0.3519, 0.9769, 0.3604], ["H", "2i", 0.3535, 0.8369, 0.5107], ["H", "2i", 0.388, 0.8658, 0.0509], ["H", "2i", 0.4253, 0.5533, 0.7786], ["H", "2i", 0.4383, 0.6294, 0.53], ["H", "2i", 0.4664, 0.5484, 0.2982], ["H", "2i", 0.487, 0.3302, 0.0109], ["H", "2i", 0.4976, 0.2013, 0.3173], ["O", "2i", 0.1543, 0.5711, 0.1272], ["N", "2i", 0.1624, 0.6672, 0.9459], ["N", "2i", 0.246, 0.8788, 0.0234], ["N", "2i", 0.3721, 0.6411, 0.0077], ["S", "2i", 0.1982, 0.1939, 0.0926]]}}, "values": {"formation_energy_eV_per_atom": -0.154, "energy_above_hull_meV_per_atom": 132, "cohesive_energy_eV_per_atom": 4.59, "band_gap_eV": 3.96, "gap_is_direct": false, "least_direct_gap_eV": 4.03, "density_g_per_cm3": 1.29, "volume_Å3_per_atom": 8.99, "magnetic_order": "none", "covalent_groups_of_non_metals_per_formula_unit": {"C14H21N3OS": 1}, "dimensions_of_bonding": 0, "is_polar": false, "nearest_neighbours_Å": {"H–N": 1.01, "C–H": 1.08, "C–O": 1.23, "C–N": 1.33, "C–C": 1.39, "C–S": 1.7}, "neighbours": {"C1, C6 and C11": "3 H at 1.09 to 1.10 Å and 1 C at 1.52 Å", "C2": "2 N at 1.33 and 1.36 Å (118° apart) and 1 S at 1.70 Å", "C3, C4, C13 and C14": "1 H at 1.08 to 1.09 Å and 2 C at 1.39 to 1.40 Å (C–C–C 121°)", "C5 and C12": "1 H at 1.09 to 1.10 Å and 3 C at 1.51 to 1.54 Å", "C7": "2 H at 1.10 Å (107° apart) and 2 C at 1.50 and 1.54 Å (C–C–C 113°)", "C8 and C10": "3 C at 1.39 to 1.52 Å", "C9": "1 O at 1.23 Å, 1 N at 1.37 Å and 1 C at 1.51 Å", "H1, H2, H4, H5, H6, H7, H9, H10, H11, H12, H13, H14, H15, H17, H18, H19 and H21": "1 C at 1.08 to 1.10 Å", "H3": "1 N at 1.02 Å, facing 1 O at 1.85 Å (N–H···O 165°)", "H8 and H20": "1 N at 1.02 to 1.03 Å, facing 1 S at 2.35 to 2.39 Å (N–H···S 155 to 165°)", "H16": "1 N at 1.01 Å, facing 1 S at 3.03 Å (N–H···S 120°, beyond van der Waals contact)", "O": "1 C at 1.23 Å", "N1 and N3": "1 H at 1.02 to 1.03 Å, 1 C at 1.36 to 1.37 Å and 1 N at 1.38 Å (C–N–N 119 to 120°)", "N2": "2 H at 1.01 and 1.02 Å (117° apart) and 1 C at 1.33 Å", "S": "1 C at 1.70 Å"}, "lowest_mixture_of_other_formulas": [{"formula": "C", "share_of_atoms": 0.3}, {"formula": "(NH4)2S", "space_group": "Fm-3m", "share_of_atoms": 0.275, "formation_energy_eV_per_atom": -0.377, "structure_is_from": "OQMD"}, {"formula": "CH4", "space_group": "I-43m", "share_of_atoms": 0.25, "formation_energy_eV_per_atom": -0.258, "structure_is_from": "the Materials Project"}, {"formula": "NH3·H2O", "space_group": "Pbca", "share_of_atoms": 0.175, "formation_energy_eV_per_atom": -0.675}], "energy_above_that_mixture_meV_per_atom": 132}, "measured": ["Measured at 100 K: a = 5.535 Å, b = 10.621 Å, c = 13.143 Å, α = 97.94°, β = 98.42° and γ = 96.29° (Fun et al., Acta Crystallographica E, 2009; COD 2221048). The relaxed volume is 4.2% smaller. In the measured cell, the relaxed fractional coordinates put every atom but H within 0.08 Å of its measured place, and every H within 0.21 Å. A measured place of H is often rough, above all where it was found with X-rays, which hardly see H and put it too near the atom that it is bonded to."], "notes_on_the_results": {"notes": ["DFT reaches this structure both by itself and after a learned potential has taken the relaxation's first steps. No distortion of lower symmetry was looked for, except any that an order of spins or orbitals brings, so the crystal may be unstable against one.", "The strongest bonds, judged by their lengths, form separate C₁₄H₂₁ON₃S groups, and the shortest contact between those is H–O at 1.85 Å. Between atoms other than H it is O–N at 2.85 Å.", "No moments survive from a start with parallel spins.", "The band gap is indirect, from Γ to the zone-boundary point k = (−0.5, 0.5, 0.5). The least direct gap lies at the zone-boundary point k = (−0.5, 0.5, 0.5). Here k is in the reciprocal axes of the conventional cell."]}, "run_times": {"relaxation_and_ground_state": ["The learned potential PET-MAD, first guess at the structure, which DFT may not use (80 atoms): 65 s on 4 vCPUs (AMD EPYC).", "r²SCAN+rVV10 single point, 2 runs (80 atoms, 16 k-points, spin-polarised): 13 to 43 s each on 16 vCPUs.", "r²SCAN+rVV10 relaxation, 4 runs (80 atoms): from 20 s (63 k-points, 2 steps) to 47 s (16 k-points, 13 steps) on 16 vCPUs, summing to 2.0 min.", "r²SCAN+rVV10 single point with band energies, 3 runs (80 atoms, 16 k-points): from 11 s (bands at 15 k-points) to 38 s (bands at 44 k-points) on 16 vCPUs, summing to 77 s.", "Together these used 72 vCPU-minutes."]}}